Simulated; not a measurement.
{"formula": "CuSbS", "space_group": "Pnma", "property": "orbital make-up of the electronic states", "method": {"name": "r²SCAN, with Löwdin's projections of the states", "program": "our DFT code", "known_error": "In our tests on 61 crystals, our DFT code and VASP agreed within 0.05 eV on a centre and 1 point on a share nine times in ten, but another choice of orbitals often changes a share by 10 to 60% of itself, and typically moves a centre by 0.1 eV, or by 0.3 for an early metal's d and 0.7 for a metal's p."}, "notes": ["Our DFT code projects the states on free atoms' orbitals, made orthogonal by Löwdin's method, and our own script averages over energy, so counts and shares are approximate.", "A shell's centre is the mean energy of the middle 80% of its filled states, over all its element's atoms, and its marks are the means around their 10% and 90% points. Its count includes its share of the bonds, so a formally empty shell has one too.", "Energies are from the Fermi level, and states are counted down to −12 eV, or −17 for Sb 5s, Sb 5p and S 3p. A shell may have gaps between its marks, so its centre is a mean and needn't be a level. Weight in a distant band can pull a mark far out, and the centre too.", "Densities of states are of both spins, and are converged to about 5%, except beside narrow peaks and in dips. Those at the Fermi level are averaged over about 0.1 eV, so beside a steep edge they take in its tail.", "The rest of the states lies in shells that aren't named, such as most elements' outer s, or in no orbital, as between the atoms. Most metals' empty p shells aren't projected on, so their neighbours' counts and shares take in part of that weight.", "These states are calculated without spin–orbit coupling, which would split Sb 5p.", "The remaining notes are on the crystal's structure and ground state.", "r²SCAN puts Cu's and Ag's filled d levels too high, so such a compound's gap is typically 0.6 to 1.1 eV too narrow, and can close."], "values": {"filled_shells": {"Cu 3d": {"electrons_per_atom": 9.7, "centre_eV": -2.67, "lower_mark_eV": -4.4, "upper_mark_eV": -1.5}, "Sb 5s": {"electrons_per_atom": 1.7, "centre_eV": -9.89, "lower_mark_eV": -13.3, "upper_mark_eV": -4.1}, "Sb 5p": {"electrons_per_atom": 3.0, "centre_eV": -4.25, "lower_mark_eV": null, "upper_mark_eV": -1.5}, "S 3p": {"electrons_per_atom": 4.8, "centre_eV": -4.6, "lower_mark_eV": -6.6, "upper_mark_eV": -1.4}}, "states_at_the_fermi_level_per_eV_per_atom": 0.015, "mean_states_per_eV_per_atom_in_ranges_from_the_fermi_level": {"−1.5 to 0 eV": 0.41, "−0.3 to 0 eV": 0.042, "0 to 0.3 eV": 0.045, "0 to 1.5 eV": 0.36}, "shares_at_the_fermi_level_percent": {"S 3p": 33, "Sb 5p": 33, "Cu 3d": 24, "Sb 5s": 1, "the rest": 9}, "states_at_the_fermi_level_per_eV_per_atom_of_its_element": {"Cu 3d": 0.01, "Sb 5s": 0.0, "Sb 5p": 0.014, "S 3p": 0.015}}, "structure": {"cell": {"a": 11.939, "b": 3.996, "c": 5.652}, "sites": [["Cu", "4c", 0.1869, 0.25, 0.0387], ["Sb", "4c", 0.0138, 0.25, 0.3227], ["S", "4c", 0.3191, 0.25, 0.3308]], "relaxed_in": "r²SCAN", "starting_structure": "a calculated one from the Alexandria database"}, "ground_state": {"method": "r²SCAN", "program": "our DFT code", "energy_above_hull_meV_per_atom": 39, "magnetic_order": "none"}, "notes_on_the_results": {"notes": ["Part of Sb 5p lies far down, among the s bands, which pull its lower mark down to −9.2 eV, so that isn't given as a value.", "Within 1.5 eV of the Fermi level the density of states, per eV and atom and averaged over about 0.1 eV, is highest (1.04) at the lower end of that range. Within 1.5 eV of the Fermi level it is lowest (0.011) at +0.05 eV."]}, "run_times": {"this_property": ["Our DFT code, r²SCAN single point with density of states (12 atoms, 189 k-points, 1,224-point k-mesh for the density of states): 30 s on 16 vCPUs (AMD EPYC)."]}}